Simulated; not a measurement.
{"formula": "NaCuIn2Te4", "space_group": "I-4", "property": "electric field gradients and quadrupole couplings", "method": {"name": "r²SCAN+rVV10", "program": "dft", "known_error": "In our tests on 74 crystals, 83 quadrupole couplings of various elements lay typically 10% from the measured ones, and within 25% four times in five, though small ones can be far off."}, "notes": ["The gradients are for atoms at rest. Vzz is the tensor's principal value of largest size. A coupling is the size of eQVzz/h, for the isotope's tabulated quadrupole moment Q (Stone, IAEA, INDC(NDS)-0833, 2021). A site's number counts its element's sites in the structure's order.", "Spin–orbit coupling is left out, which can move the gradients at and beside In and Te. In our tests it moved some heavy elements' by next to nothing, and Bi's in Bi₂Se₃ by over half.", "The remaining notes are on the crystal's structure and ground state.", "r²SCAN+rVV10 puts Cu's and Ag's filled d levels too high, so such a compound's gap is typically 0.6 to 1.1 eV too narrow, and can close.", "With spin–orbit coupling a gap in r²SCAN+rVV10 is usually too narrow, so it needn't be nearer the real one than the gap without."], "structure": {"cell": {"a": 6.458, "c": 12.81}, "sites": [["Na", "2a", 0, 0, 0], ["Cu", "2c", 0, 0.5, 0.25], ["In", "2b", 0, 0, 0.5], ["In", "2d", 0, 0.5, 0.75], ["Te", "8g", 0.2252, 0.2557, 0.364]], "relaxed_in": "r²SCAN+rVV10", "starting_structure": "a calculated one from the Open Quantum Materials Database"}, "values": {"sites": {"Na": {"Vzz_1e21_V_per_m2": -0.062, "asymmetry": 0.0, "isotope": "23Na", "quadrupole_coupling_size_MHz": 0.155, "highest_NQR_line_MHz": 0.078}, "Cu": {"Vzz_1e21_V_per_m2": 1.24, "asymmetry": 0.0, "Vzz_axis": "along c", "isotope": "63Cu", "quadrupole_coupling_size_MHz": 6.59, "highest_NQR_line_MHz": 3.3}, "In1": {"Vzz_1e21_V_per_m2": -3.48, "asymmetry": 0.0, "isotope": "115In", "quadrupole_coupling_size_MHz": 65.0, "highest_NQR_line_MHz": 10.8}, "In2": {"Vzz_1e21_V_per_m2": 3.56, "asymmetry": 0.0, "isotope": "115In", "quadrupole_coupling_size_MHz": 66.5, "highest_NQR_line_MHz": 11.1}, "Te": {"Vzz_1e21_V_per_m2": -38.4, "asymmetry": 0.49}}}, "ground_state": {"method": "r²SCAN+rVV10", "program": "dft", "energy_above_hull_meV_per_atom": 49, "magnetic_order": "none"}, "notes_on_the_results": {"notes": ["By Löwdin's projections, Cu's d orbitals hold 9.84 electrons, and dxy + dx²−y² − (dxz + dyz)/2 − dz² is +0.01, with z along the axis of Vzz. These counts move charge from anions to cations, so they compare only between sites with like neighbours, and to about 0.03 electron. A positive imbalance makes Vzz more positive, but uneven p orbitals, which aren't counted, often outweigh it."]}, "run_times": {"this_property": ["r²SCAN+rVV10 single point with electric field gradients (8 atoms, 128 k-points): 55 s on 4 vCPUs (Intel Xeon).", "r²SCAN+rVV10 single point (8 atoms, 128 k-points): 62 s on 4 vCPUs (Intel Xeon).", "Together these used 7.8 vCPU-minutes."]}}